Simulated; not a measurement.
{"formula": "Th4PdPt3", "space_group": "Pmm2", "property": "optical response and colour of a metal", "method": {"name": "r²SCAN", "program": "dft", "known_error": "In our tests on 21 metals, its reflectance near 633 nm missed the measured one by 4 percentage points in the median, but by 19 to 28 in copper, TiN and AuAl₂, and in an earlier test by 38 in VN."}, "notes": ["The spectrum is that of independent particles, without local fields or spin–orbit coupling. The free electrons' damping isn't calculated, but taken as 0.1 eV. The transitions between bands are smeared by 0.1 eV, and their lifetimes, which would smooth peaks and dips, are left out.", "A reflectance is a flat surface's at normal incidence, and the colour is that of its mirror reflection in daylight. They and ε are means over polarisations. The film is free-standing and has that mean ε, and the sunlight is AM1.5G. The sphere is far smaller than the wavelength, and a value for a range is a mean over photon energy. The dip is the lowest clear local minimum from 390 to 750 nm, and its place is only rough.", "The lowest plasmon is taken as the first energy at which ε₁ rises through zero with an ε₂ under 2, or under 5 if that zero is sharp. The strongest peak of energy loss can lie far higher. Over 8 eV ε₁ often grazes zero, so the plasmon can be many eV wide, and another zero could have counted. Its energy hasn't been tested against measurement."], "structure": {"cell": {"a": 3.926, "b": 4.46, "c": 11.274}, "sites": [["Th", "1a", 0, 0, 0], ["Th", "1b", 0, 0.5, 0.2703], ["Th", "1c", 0.5, 0, 0.497], ["Th", "1d", 0.5, 0.5, 0.7695], ["Pd", "1a", 0, 0, 0.7259], ["Pt", "1b", 0, 0.5, 0.5395], ["Pt", "1c", 0.5, 0, 0.2298], ["Pt", "1d", 0.5, 0.5, 0.0364]], "relaxed_in": "r²SCAN", "starting_structure": "a calculated one from the Alexandria database"}, "values": {"unscreened_plasma_energy_of_free_electrons_eV": 4.66, "least_unscreened_plasma_energy_over_polarisations_eV": 4.15, "polarisation_of_plasmon_and_onset": "along a", "lowest_plasmon_eV": 13.63, "interband_onset_eV": null, "reflectance_percent": {"450 nm": 41, "550 nm": 50, "633 nm": 56, "650 nm": 57}, "permittivity_at_633_nm": {"ε1": -5.0, "ε2": 15}, "dip_in_reflectance": {"wavelength_nm": 400, "reflectance_percent": 38}, "interband_ε2": {"0.5 eV": 60, "0.75 eV": 38, "1 eV": 35, "1.25 eV": 26, "1.5 eV": 21, "2 eV": 14, "3 eV": 9.8, "5 eV": 10}, "plasmonic_quality_−ε1/ε2_at_633_nm": 0.33, "colour_CIELAB": {"L*": 76, "a*": 1, "b*": 10, "C*": 10}, "sunlight_absorbed_by_an_opaque_piece_percent": 41, "daylight_through_a_10_nm_film_percent": 34, "width_of_hyperbolic_range_eV": 0.0, "absorption_of_a_small_sphere_in_water_um2_per_um3": {"400 to 700 nm": 20, "700 to 1350 nm": 5.7}, "mean_interband_ε2_from_800_to_2500_nm": 34}, "ground_state": {"method": "r²SCAN", "program": "dft", "energy_above_hull_meV_per_atom": 0, "magnetic_order": "none"}, "notes_on_the_results": {"notes": ["The free electrons' plasma energy is 4.66 eV (5.0 along a, 4.8 along b and 4.1 along c). The plasmon is given for light polarised along a, where the crystal conducts best. That polarisation's ε₁ first rises through zero at 2.51 eV, but with an ε₂ of 11 that is too damped to count as a plasmon. The lowest zero that is sharp, or has little loss, is the plasmon at 13.63 eV.", "For light polarised along a, the ε₂ of the transitions between bands is already over 1 at 0.3 eV, the lowest energy that is looked at, so no onset is given. A clear window, in which it stays under 1 just above the plasmon, is looked for only where the plasmon lies under 5 eV.", "At 633 nm, by axis, ε is −6.2 + 15i along a, −0.75 + 13i along b and −8.0 + 17i along c. Depending on the polarisation, it reflects 59% along a, 48% along b and 62% along c, a contrast of 14 points.", "The absorption of a small sphere of it in water has no strong, clear peak between 0.5 and 5 eV, but rises to 47 μm² per μm³ by 5 eV. The sphere's plasmon needs ε₁ near −3.5 and a small ε₂.", "From 2.03 eV to 2.78 eV, ε₁ is negative for one polarisation and positive for another, and that is the widest of several such stretches. But to count as hyperbolic it has to be larger in size than ε₂ in both, and no such range is 0.05 eV wide. Within that stretch it comes nearest at 2.65 eV, where ε is 1.1 + 11i along a, 2.4 + 12i along b and −1.8 + 8.1i along c."]}, "run_times": {"this_property": ["r²SCAN single point with independent-particle optics (8 atoms, 324 k-points, 162-point k-mesh for the optics, 188 bands, k·p interpolation between the k-points): 2.1 min on 4 vCPUs (AMD EPYC)."]}}